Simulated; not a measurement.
{"material": "amorphous SiO₂/largely crystalline HfO₂ with an oxide layer of 50% Mo and 50% Y", "family": "dipole layers between amorphous silica and largely crystalline hafnia", "design": {"dopant": "Y", "codopant": "Mo", "share": 50}, "added_cations_1e14_per_cm2": {"Mo": 3.63, "Y": 3.63}, "method": "Learned potentials made this structure. NEP89 quenched the two films, and PET-MAD relaxed them, and then, with every mass set to 25 u, melted the middle of the stack at 5000 K, held it at 3200 K for 4.5 ps, cooled it to 1400 K in 9 ps and then to 100 K, and relaxed it. r²SCAN at 500 eV (PAW, Γ point, dipole correction) then relaxed it for up to 12 steps, towards 0.12 eV/Å. Atoms tagged 0 stayed where the potentials put them, and those tagged 2 moved as one body. The undoped stacks' and crystalline oxides' values were calculated beforehand in the DFT code, with the same PAW files. A threshold shift is the vacuum step of a blank, which is the same stack with a layer of HfO₂, less this stack's.", "check_against_measurements": "This method missed its check: for six elements, differences between mean shifts were 0.32 V off, where 0.25 was allowed and predicting no change gives 0.44. That supports a large change's direction, and not its size. The other quantities are unchecked. No measured shift was compared for Mo. Measured with Y alone, in other stacks: −0.14 V for 0.1 nm of its oxide, and −0.22 V for 0.7 nm (Zheng et al., IEEE Transactions on Electron Devices, 2022).", "limits": "There is no silicon channel, gate metal or fixed charge, and the layer was put at the interface by hand. The potentials have no explicit long-range electrostatics. PET-MAD's energies favour large dipoles more than r²SCAN's do, so it probably exaggerates differences between layers. The slab's free faces can set its gap. The melt's height is fixed by an assumed volume for each oxide, which the added thickness mostly repeats.", "note": "This is one small glass. Its step scatters from glass to glass by 0.6 to 1.2 V, depending on the layer, so only the mean of many is a prediction. A state's shares are as the DFT code divides it among the atoms, and another division would give other shares.", "zero_of_the_shifts": "The blank only adds HfO₂ to HfO₂, which should shift nothing, yet its vacuum step lies 0.26 ± 0.05 V from that of the stack with no layer, for an unknown cause. So the zero of these shifts is unsure by about that much, and those from the blank were mostly more negative than the measured ones. This layer's mean shift is negative from the blank and positive from the stack with no layer, so the calculation doesn't show which way it moves a threshold.", "threshold_shift_of_all_cells_V": {"mean": -0.226, "standard_error": 0.074, "cells": 128, "mean_from_the_stack_with_no_layer": 0.039}, "r2SCAN": {"vacuum_step_hafnia_less_silica_eV": -2.328, "slab_gap_eV": 2.661, "highest_filled_state_shares": {"O": 0.95, "Si": 0.03, "Hf": 0.0, "Mo": 0.01, "Y": 0.01}, "lowest_empty_state_shares": {"O": 0.38, "Si": 0.0, "Hf": 0.04, "Mo": 0.55, "Y": 0.03}, "threshold_shift_V": 0.648, "largest_force_left_eV_per_angstrom": 0.153, "dopants": {"Mo": {"effective_coordination_number": 4.03, "oxygen_bond_angstrom": 1.784, "share_of_its_oxygens_on_Si": 0.0, "share_of_its_oxygens_on_Hf": 0.47}, "Y": {"effective_coordination_number": 5.67, "oxygen_bond_angstrom": 2.291, "share_of_its_oxygens_on_Si": 0.24, "share_of_its_oxygens_on_Hf": 0.48}}, "Si_O_Si_bridges": 46, "oxygens_on_one_Si": 4, "O_O_bonds": 0}, "structure_from_the_learned_potentials": {"cell_angstrom": [10.5, 10.5, 30.0], "elements": "O O Si O O Si O Si Si O O O Si O O O O O O O O O O Si O O O O O Si Si O Si Si O O O O Si O O O O Si Si O Si Si Si O O Si Si O Si O O O Si O O O Si O Si O O Si O O O Si O O Hf O O O Hf O Hf O O O O O O Hf O O Hf O O O O O Hf O Hf O Hf O Hf O Hf Hf O Hf Hf Hf O Hf O O Hf O O Hf O Hf O Hf O O O O O O O O Hf Hf O Hf O O O O Hf O Hf O O O Mo O O Mo Y Y O O O O O Y O O O Mo O Mo O O O Y O O O O", "tags": "10111001000001111011110001100110010111100010001010000010110100100001101012122121121112211211112112221122221222212121212211221221111211122221121211111111111111111111111111", "positions_angstrom": [[6.621, 7.541, 11.238], [4.267, 9.809, 8.733], [1.9, 1.08, 11.686], [0.526, 4.521, 17.148], [0.379, 1.56, 11.296], [1.011, 0.326, 6.686], [6.202, 9.382, 6.813], [7.286, 0.176, 11.831], [4.406, 6.244, 7.155], [1.91, 1.123, 5.584], [3.037, 5.492, 7.545], [6.726, 3.792, 5.125], [10.164, 8.204, 6.573], [1.112, 6.394, 9.906], [8.011, 0.792, 13.108], [2.028, 10.106, 12.398], [8.647, 3.133, 11.511], [7.624, 4.59, 7.543], [2.226, 8.85, 10.191], [5.922, 9.906, 12.226], [2.42, 2.248, 12.731], [2.714, 0.91, 10.272], [8.337, 10.475, 7.803], [10.288, 6.881, 9.115], [7.386, 8.302, 8.852], [2.064, 4.015, 9.337], [8.235, 9.592, 11.03], [5.408, 3.419, 7.407], [9.9, 5.67, 8.109], [2.486, 8.641, 11.801], [5.638, 8.303, 12.307], [10.489, 1.35, 7.391], [3.357, 1.663, 6.111], [1.652, 5.008, 10.554], [8.288, 2.269, 6.472], [0.452, 4.256, 11.325], [2.805, 5.361, 11.681], [1.787, 4.757, 13.965], [7.866, 8.145, 10.382], [9.252, 4.658, 5.621], [2.946, 2.609, 7.392], [0.332, 9.541, 5.96], [4.045, 8.217, 11.941], [2.288, 4.052, 7.72], [7.985, 3.82, 6.153], [8.599, 2.178, 9.107], [7.656, 2.638, 10.33], [4.647, 9.438, 7.192], [2.758, 10.104, 9.285], [0.233, 6.815, 5.938], [1.908, 10.267, 7.91], [6.268, 4.406, 8.396], [8.918, 1.454, 7.71], [4.84, 5.424, 5.789], [1.612, 3.088, 13.907], [10.433, 8.205, 8.187], [1.728, 7.453, 12.662], [6.614, 3.8, 9.844], [7.622, 9.087, 7.467], [9.165, 7.169, 10.268], [4.16, 0.255, 6.339], [5.475, 5.844, 8.363], [10.201, 2.935, 11.878], [4.175, 7.852, 6.945], [10.364, 5.351, 6.576], [8.543, 8.26, 6.414], [1.026, 4.237, 6.719], [2.508, 6.055, 13.164], [3.413, 6.51, 14.448], [4.233, 2.712, 5.195], [6.816, 1.369, 10.825], [5.255, 3.833, 5.81], [8.437, 4.257, 17.591], [6.713, 0.746, 24.815], [6.856, 2.318, 20.757], [6.716, 4.246, 24.825], [1.462, 0.744, 24.815], [6.834, 2.238, 16.231], [2.757, 9.486, 24.446], [9.705, 2.196, 16.064], [6.781, 6.129, 20.809], [9.483, 2.494, 23.056], [5.875, 4.22, 21.123], [8.557, 2.8, 19.868], [5.489, 5.961, 19.232], [9.154, 7.746, 24.867], [6.761, 5.992, 22.863], [4.332, 4.202, 19.378], [8.459, 5.672, 19.852], [6.758, 9.496, 22.858], [1.829, 6.048, 20.618], [0.317, 0.859, 21.12], [2.472, 10.298, 18.863], [5.51, 7.703, 21.215], [6.762, 2.502, 22.861], [0.617, 10.204, 16.948], [9.842, 4.307, 19.186], [1.51, 5.99, 22.863], [2.76, 2.49, 24.449], [6.714, 7.747, 24.816], [6.699, 9.355, 20.749], [8.105, 7.774, 21.33], [8.009, 9.492, 24.441], [4.23, 9.488, 23.056], [0.096, 0.744, 23.341], [8.01, 2.492, 24.445], [5.554, 0.699, 21.196], [8.01, 5.993, 24.448], [2.758, 5.988, 24.45], [0.095, 7.743, 23.342], [3.903, 7.74, 24.873], [4.177, 0.766, 19.464], [3.908, 4.238, 24.875], [5.156, 9.479, 19.284], [5.344, 7.74, 23.345], [0.447, 7.712, 21.262], [4.232, 5.99, 23.062], [9.459, 0.814, 19.348], [1.462, 7.74, 24.818], [0.099, 4.243, 23.346], [2.988, 4.275, 20.953], [1.613, 9.616, 20.602], [9.154, 0.74, 24.866], [9.481, 9.494, 23.05], [5.542, 2.424, 19.241], [3.902, 0.735, 24.868], [1.512, 2.5, 22.862], [3.433, 7.532, 17.068], [0.38, 4.197, 21.03], [2.895, 0.804, 21.081], [4.303, 7.574, 18.809], [5.349, 4.242, 23.349], [5.856, 7.785, 13.789], [1.712, 2.499, 20.732], [0.388, 2.329, 18.929], [4.235, 2.492, 23.062], [1.508, 9.491, 22.859], [9.158, 4.241, 24.869], [5.344, 0.74, 23.343], [7.674, 8.516, 19.109], [9.457, 7.609, 19.862], [1.465, 4.243, 24.823], [10.343, 9.444, 19.478], [9.482, 5.993, 23.059], [5.109, 2.543, 16.318], [8.744, 8.031, 16.649], [5.916, 7.916, 17.268], [0.925, 9.089, 15.586], [1.849, 1.517, 17.254], [2.415, 5.734, 16.407], [2.582, 9.489, 15.082], [4.183, 1.153, 17.14], [0.342, 6.161, 19.24], [4.437, 4.066, 17.174], [2.813, 7.873, 20.289], [4.62, 8.361, 15.357], [8.332, 0.124, 17.757], [2.964, 2.548, 19.067], [4.644, 2.658, 14.707], [7.443, 8.967, 17.207], [7.983, 0.481, 20.643], [9.523, 3.968, 16.217], [9.008, 4.829, 14.861], [0.025, 2.874, 13.489], [1.924, 2.619, 15.407], [8.431, 0.665, 15.103], [2.962, 5.687, 18.842], [10.139, 9.642, 14.513], [6.723, 9.841, 15.764], [0.883, 7.348, 15.956]]}, "structure_after_r2SCAN": {"cell_angstrom": [10.5, 10.5, 30.0], "elements": "O O Si O O Si O Si Si O O O Si O O O O O O O O O O Si O O O O O Si Si O Si Si O O O O Si O O O O Si Si O Si Si Si O O Si Si O Si O O O Si O O O Si O Si O O Si O O O Si O O Hf O O O Hf O Hf O O O O O O Hf O O Hf O O O O O Hf O Hf O Hf O Hf O Hf Hf O Hf Hf Hf O Hf O O Hf O O Hf O Hf O Hf O O O O O O O O Hf Hf O Hf O O O O Hf O Hf O O O Mo O O Mo Y Y O O O O O Y O O O Mo O Mo O O O Y O O O O", "tags": "10111001000001111011110001100110010111100010001010000010110100100001101012122121121112211211112112221122221222212121212211221221111211122221121211111111111111111111111111", "positions_angstrom": [[6.589, 7.481, 11.187], [4.267, 9.809, 8.733], [1.887, 1.044, 11.65], [0.257, 4.188, 16.604], [0.351, 1.52, 11.32], [1.011, 0.326, 6.686], [6.202, 9.382, 6.813], [7.222, 0.121, 11.763], [4.406, 6.244, 7.155], [1.91, 1.123, 5.584], [3.037, 5.492, 7.545], [6.726, 3.792, 5.125], [10.164, 8.204, 6.573], [1.114, 6.383, 9.894], [7.932, 0.673, 13.073], [2.039, 10.076, 12.384], [8.62, 3.072, 11.531], [7.624, 4.59, 7.543], [2.196, 8.84, 10.153], [5.844, 9.847, 12.102], [2.43, 2.234, 12.645], [2.696, 0.895, 10.248], [8.337, 10.475, 7.803], [10.288, 6.881, 9.115], [7.386, 8.302, 8.852], [2.041, 3.974, 9.323], [8.212, 9.54, 11.022], [5.408, 3.419, 7.407], [9.9, 5.67, 8.109], [2.445, 8.609, 11.75], [5.593, 8.244, 12.236], [10.489, 1.35, 7.391], [3.357, 1.663, 6.111], [1.613, 4.974, 10.508], [8.288, 2.269, 6.472], [0.411, 4.233, 11.291], [2.79, 5.312, 11.608], [1.788, 4.708, 13.886], [7.853, 8.098, 10.37], [9.252, 4.658, 5.621], [2.946, 2.609, 7.392], [0.332, 9.541, 5.96], [3.987, 8.142, 11.907], [2.288, 4.052, 7.72], [7.985, 3.82, 6.153], [8.599, 2.178, 9.107], [7.639, 2.615, 10.323], [4.647, 9.438, 7.192], [2.756, 10.094, 9.265], [0.233, 6.815, 5.938], [1.908, 10.267, 7.91], [6.268, 4.406, 8.396], [8.918, 1.454, 7.71], [4.84, 5.424, 5.789], [1.656, 3.042, 13.84], [10.433, 8.205, 8.187], [1.666, 7.411, 12.586], [6.614, 3.79, 9.842], [7.622, 9.087, 7.467], [9.165, 7.142, 10.27], [4.16, 0.255, 6.339], [5.475, 5.844, 8.363], [10.178, 2.913, 11.871], [4.175, 7.852, 6.945], [10.364, 5.351, 6.576], [8.543, 8.26, 6.414], [1.026, 4.237, 6.719], [2.469, 6.019, 13.052], [3.357, 6.455, 14.327], [4.233, 2.712, 5.195], [6.792, 1.333, 10.772], [5.255, 3.833, 5.81], [8.334, 3.702, 17.279], [6.824, 0.144, 24.359], [7.011, 1.686, 20.305], [6.827, 3.644, 24.369], [1.572, 0.142, 24.36], [6.966, 1.812, 15.904], [2.868, 8.885, 23.99], [9.641, 1.746, 15.662], [6.9, 5.528, 20.356], [9.594, 1.892, 22.6], [6.004, 3.615, 20.676], [8.707, 2.176, 19.416], [5.613, 5.351, 18.801], [9.265, 7.144, 24.412], [6.872, 5.391, 22.407], [4.473, 3.602, 18.963], [8.614, 5.067, 19.5], [6.868, 8.894, 22.402], [1.923, 5.428, 20.197], [0.432, 0.285, 20.646], [2.53, 9.73, 18.426], [5.624, 7.124, 20.735], [6.873, 1.9, 22.405], [0.167, 10.044, 16.818], [9.92, 3.732, 18.673], [1.62, 5.388, 22.407], [2.87, 1.888, 23.993], [6.824, 7.145, 24.36], [6.874, 8.774, 20.298], [8.22, 7.197, 20.916], [8.12, 8.891, 23.986], [4.34, 8.887, 22.6], [0.206, 0.142, 22.886], [8.121, 1.89, 23.99], [5.684, 0.084, 20.748], [8.121, 5.391, 23.992], [2.869, 5.386, 23.995], [0.206, 7.141, 22.886], [4.014, 7.138, 24.417], [4.289, 0.183, 19.034], [4.019, 3.636, 24.419], [5.337, 8.922, 18.784], [5.455, 7.138, 22.889], [0.558, 7.079, 20.831], [4.343, 5.388, 22.606], [9.614, 0.244, 18.841], [1.572, 7.138, 24.362], [0.209, 3.641, 22.89], [3.11, 3.679, 20.536], [1.713, 9.024, 20.159], [9.265, 0.138, 24.411], [9.592, 8.892, 22.594], [5.668, 1.813, 18.823], [4.013, 0.133, 24.413], [1.623, 1.898, 22.406], [3.352, 7.188, 16.902], [0.499, 3.635, 20.569], [3.012, 0.204, 20.644], [4.417, 6.994, 18.504], [5.46, 3.64, 22.894], [5.814, 7.749, 13.721], [1.814, 1.925, 20.278], [0.534, 1.831, 18.474], [4.345, 1.891, 22.606], [1.619, 8.889, 22.403], [9.268, 3.639, 24.413], [5.454, 0.138, 22.887], [7.771, 7.795, 18.645], [9.572, 6.992, 19.458], [1.576, 3.641, 24.368], [10.424, 8.824, 19.09], [9.593, 5.391, 22.603], [5.22, 1.966, 15.97], [8.607, 8.039, 15.92], [5.917, 7.281, 16.841], [0.668, 8.854, 15.525], [1.988, 0.978, 16.822], [2.231, 5.445, 16.203], [2.324, 9.48, 15.286], [4.274, 0.564, 16.778], [0.48, 5.582, 18.763], [4.617, 3.471, 16.816], [2.922, 7.288, 19.934], [4.457, 8.207, 15.248], [8.113, -0.362, 17.558], [3.094, 1.961, 18.654], [4.741, 2.026, 14.362], [7.267, 8.529, 16.882], [8.148, -0.13, 20.223], [9.241, 3.494, 15.764], [8.444, 4.302, 14.519], [0.051, 2.892, 13.484], [2.064, 2.554, 15.306], [8.351, 0.143, 14.994], [3.08, 5.102, 18.436], [10.189, 9.339, 14.176], [6.358, 9.594, 15.722], [0.746, 7.113, 15.834]]}, "run_times": ["melt and quench of 2 cells with the learned potential PET-MAD, 64 runs (170 atoms): 2,051 to 5,493 s each on 4 vCPUs (AMD EPYC, Intel Xeon).", "r²SCAN relaxation, 128 runs (170 atoms): 131 to 1,350 s each on 16 vCPUs (AMD EPYC, Intel Xeon).", "HSE06 single point, 4 runs (170 atoms): 487 to 845 s each on 16 vCPUs (AMD EPYC, Intel Xeon)."]}